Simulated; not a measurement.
{"formula": "V4Cr3Co", "space_group": "Pmmm", "property": "electric field gradients and quadrupole couplings", "method": {"name": "r²SCAN", "program": "dft", "known_error": "In our tests on 74 crystals, none a known magnet or with a U, 83 quadrupole couplings lay typically 10% from the measured ones, but small ones can be far off, and in four salts with nearly degenerate d orbitals Fe's Mössbauer splittings were mostly 1.6 to 3 times too large."}, "notes": ["The gradients are for atoms at rest. Vzz is the tensor's principal value of largest size. A coupling is the size of eQVzz/h, for the isotope's tabulated quadrupole moment Q (Stone, IAEA, INDC(NDS)-0833, 2021). A site's number counts its element's sites in the structure's order.", "The gradients are those of the magnetic state, whose order, uneven filling of the orbitals or slight distortion can give a site a gradient or an asymmetry that the structure's symmetry forbids. Where it makes a site's atoms differ, the largest is given. An NQR line leaves out the hyperfine field of that order, which would split it.", "The remaining notes are on the crystal's structure and ground state.", "r²SCAN puts the magnetic metals Cr, Fe and Co too low in energy beside many of their compounds, so one that has been made can seem unstable, most of all where that element is among its competing phases.", "r²SCAN can give a metal moments that are too large, or that the real one lacks, and can choose the wrong order."], "caution": "Some of these results are doubtful; see the notes after them.", "values": {"sites": {"V1": {"Vzz_1e21_V_per_m2": -0.49, "asymmetry": 0.37, "Vzz_axis": "along b", "isotope": "51V", "quadrupole_coupling_size_MHz": 0.613, "highest_NQR_line_MHz": 0.129}, "V2": {"Vzz_1e21_V_per_m2": 2.16, "asymmetry": 0.1, "Vzz_axis": "along b", "isotope": "51V", "quadrupole_coupling_size_MHz": 2.71, "highest_NQR_line_MHz": 0.581}, "V3": {"Vzz_1e21_V_per_m2": 0.74, "asymmetry": 0.37, "Vzz_axis": "along c", "isotope": "51V", "quadrupole_coupling_size_MHz": 0.927, "highest_NQR_line_MHz": 0.196}, "Cr1": {"Vzz_1e21_V_per_m2": -0.23, "asymmetry": 0.89, "isotope": "53Cr", "quadrupole_coupling_size_MHz": 0.84, "highest_NQR_line_MHz": 0.473}, "Cr2": {"Vzz_1e21_V_per_m2": -1.87, "asymmetry": 0.17, "isotope": "53Cr", "quadrupole_coupling_size_MHz": 6.79, "highest_NQR_line_MHz": 3.41}, "Co": {"Vzz_1e21_V_per_m2": 4.19, "asymmetry": 0.17, "isotope": "59Co", "quadrupole_coupling_size_MHz": 42.6, "highest_NQR_line_MHz": 9.1}}}, "structure": {"cell": {"a": 2.94, "b": 4.128, "c": 8.202}, "sites": [["V", "1a", 0, 0, 0], ["V", "1c", 0, 0, 0.5], ["V", "2r", 0, 0.5, 0.2497], ["Cr", "1f", 0.5, 0.5, 0], ["Cr", "2s", 0.5, 0, 0.2553], ["Co", "1h", 0.5, 0.5, 0.5]], "relaxed_in": "r²SCAN", "starting_structure": "a calculated one from the Alexandria database"}, "ground_state": {"method": "r²SCAN", "program": "dft", "energy_above_hull_meV_per_atom": 46, "magnetic_order": "ferrimagnetic", "kind_of_order_is_decided_in_this_method": false}, "notes_on_the_results": {"notes": ["At V1, a coarser mesh of k-points changes the gradient by 6%.", "By Löwdin's projections, V1's d orbitals hold 3.92 electrons, and dxy + dx²−y² − (dxz + dyz)/2 − dz² is −0.03, with z along the axis of Vzz; V2's d orbitals hold 3.94 electrons, and dxy + dx²−y² − (dxz + dyz)/2 − dz² is +0.21, with z along the axis of Vzz; V3's d orbitals hold 3.92 electrons, and dxy + dx²−y² − (dxz + dyz)/2 − dz² is +0.08, with z along the axis of Vzz. These counts move charge from anions to cations, so they compare only between sites with like neighbours, and to about 0.03 electron. A positive imbalance makes Vzz more positive, but uneven p orbitals, which aren't counted, often outweigh it.", "At Cr1, Cr2 and Co, a coarser mesh of k-points may change the gradient by up to a quarter, or by 0.04 × 10²¹ V/m² where it is small.", "Where the asymmetry is near 1, Vzz's sign and axis say little.", "The remaining notes are on the crystal's structure and ground state.", "The magnetic order is undecided, since the lowest states are too close to rank with confidence."]}, "run_times": {"this_property": ["r²SCAN single point with electric field gradients, 2 runs (8 atoms, spin-polarised): 72 s (1,872 k-points) and 1.9 min (3,724 k-points) on 16 vCPUs (AMD EPYC).", "r²SCAN single point (8 atoms, 864 k-points, spin-polarised): 39 s on 16 vCPUs (AMD EPYC).", "Together these used 59 vCPU-minutes."]}}